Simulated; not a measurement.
{"fragment": "H", "formula": "H", "covered_by": "PF3*, 5 in the cell, or 4.3 a nm²", "face": "CoSi(100)", "about": "Part of a network of reactions for the thermal atomic layer deposition of CoSi on itself. The slab was cut from the crystal at rev-vdW-DF2's lattice (a = 4.419 Å), and is 7.5 Å thick, with its lowest 50% of atoms held and Co and Si outermost. In rev-vdW-DF2 it had the lowest surface energy, by only 1 to 3%, of 29 endings of 6 low-index faces that aren't polar, each in its smallest cell, at chemical potentials midway between those of the film's equilibria with its two neighbouring solids. In rev-vdW-DF2's tests of this slab with Cl, CO and an adatom, a finer k-mesh than the energies' moved an energy of adsorption by up to 0.008 eV (0.5%), a wider cell (where the site was the same) by 0.005 eV (0.3%), and more held layers by 0.01 eV (0.7%), where the percentages are of those energies' mean size. The clean slab has no moment in rev-vdW-DF2, but r²SCAN+rVV10 has a magnetic state that is 20 meV an atom lower, which isn't used.", "method": "Plane-wave PAW DFT in our DFT code. rev-vdW-DF2 made the structures and vibrations, from starts that learned potentials proposed, and r²SCAN+rVV10, optB88-vdW and RPBE are single points on those structures. optB88-vdW is close kin to rev-vdW-DF2, so their agreement shows little. RPBE has no dispersion, so it binds large fragments too weakly, to the slab and to each other. A star marks what is adsorbed. Energies are electronic, with no zero-point energy unless they say so. PET-MAD ran with D3 dispersion. The slab is Co48Si48, with its lowest 48 atoms held, in a cell of 1.17 nm² by 25 Å, with a dipole correction. Its k-mesh is 2×2 shifted for structures and 3×3 for energies, which are extrapolated from a Gaussian smearing of 0.2 eV. Each energy had a search for lower electronic states. rev-vdW-DF2's also tested for a magnet, and the other methods have spin only where it found one. In a bond or a structure the slab's atoms are marked (s) and the layer's (l), and z is from the slab's highest atom under the layer alone. Atoms count as bonded within 1.22 times the sum of their covalent radii plus 0.1 Å, and hollows of different stacking aren't told apart. Wavenumbers are with the slab held still, so by the reduced mass the stretch of a bond to one of its atoms is too low, by up to about half where that atom is much the lighter. The layer is held still too, so the stretch of a heavy atom's bond to one of its light atoms can be several times too low. The layer's copies are spectators, and whatever the equation names is added to them. Every structure has that same count, which stay whole on the slab but are arranged anew, and its energy is taken against the layer alone, as its own search arranged it, which needn't be the lowest way. What is added can squeeze the spectators into the rest of a small cell, which can cost more than on a wide face at this coverage. Only a metal atom that is added, bare or in a complex, may bond to spectators, and not if one of its ligands is their like. Any other bond to one counts as another species, and so as another step. Whether such a layer would form, or last at a process's temperature, isn't tested here.", "the_layer_alone_in_rev-vdW-DF2": {"copies_by_their_bonds": {"P to 1 Co": 5}}, "known_errors": ["Against 9 binding energies of H, O and small molecules on Ru, Rh and Ir, derived from measurements, the mean absolute error was 0.33 eV (29% of the mean size) in rev-vdW-DF2, 0.49 (43%) in r²SCAN+rVV10, 0.33 (29%) in optB88-vdW and 0.29 (25%) in RPBE. In rev-vdW-DF2, all of them were too strong. RPBE's error is mostly that of NH₃ and two alkanes, which it binds too weakly or not at all. In rev-vdW-DF2, 7 differences between them of over 0.2 eV (0.61 on average) were 25% off, and 100% had the right sign. So rev-vdW-DF2 missed our pass mark (0.2 eV and 25%, with differences under 50% off and 85% right in sign). Trends between faces are barely tested. No measured case had a halogen, a precursor or a large ligand, or was on Mo or a compound.", "That check is of clean faces. Among spectators only two values were checked, water's binding among O on Ru and CO's barrier to burning among O on Rh (with 0.44 of a layer, against the measured 0.5), and the mean absolute error was 0.18 eV (20% of the mean size) in rev-vdW-DF2, 0.33 (37%) in r²SCAN+rVV10, 0.18 (21%) in optB88-vdW and 0.27 (30%) in RPBE. These are too few for a pass.", "A lower arrangement may exist. A fragment that is no step's reactant has seldom had such a start.", "Of 161 random states and tops on covered faces, a search twice as long from another seed found one lower by over 0.1 eV for 29 (18%), by 1.12 eV at most, and only a higher one for 25. It found one for 1 of the 2 that had none.", "In 14 random cases with no spin in the narrower cells, VASP's r²SCAN+rVV10 gave the saddles' heights over their two ends within 0.008 eV of this program's on average (1.0% of their mean size), and 0.04 eV at worst."], "search": "The learned potential PET-MAD relaxed 68 starts, and then 32 changes to the lowest. Another learned potential relaxed the lowest again. DFT relaxed 5 of the proposed structures.", "reaction": "0.5 H2(g) → H*", "its_energy_eV": {"covered": {"rev-vdW-DF2": -0.23, "r²SCAN+rVV10": -0.31, "optB88-vdW": -0.22, "RPBE": -0.06, "range": "0.25 eV, 122% of their mean size (0.09 eV without RPBE)", "signs": "agree"}, "clean": {"rev-vdW-DF2": -0.22, "r²SCAN+rVV10": -0.29, "optB88-vdW": -0.19, "RPBE": -0.12}}, "rise_from_the_clean_face_eV": {"rev-vdW-DF2": 0.0, "r²SCAN+rVV10": -0.03, "optB88-vdW": -0.03, "RPBE": 0.05, "range": "0.08 eV, of values near zero (0.03 eV without RPBE)", "signs": "too near zero to tell"}, "in_rev-vdW-DF2": {"bonded": "H to 1 Co", "bonded_on_the_clean_face": "H to 1 Co and 1 Si", "bonds_to_the_slab_Å": {"H1–Co(s)": [1.5]}, "bader_charge_e": -0.16, "work_function_eV": {"the_layer_alone": 5.52, "with_it": 5.57}, "wavenumbers_cm-1": "319 409 1878", "to_the_nearest_spectators_Å": ["H1–F(l) 3.32", "H1–F(l) 3.49", "H1–F(l) 3.80"], "structure_Å": "H1 0.00 0.00 1.35; Co(s) -0.08 -0.37 -0.10; F(l) -1.46 2.69 2.63; F(l) -2.15 -2.37 2.75; F(l) 3.08 -1.80 2.64"}, "run_times": ["a search for a fragment's layers with the learned potential PET-MAD (132 atoms): 3,594 s on 16 vCPUs (AMD EPYC).", "anneals by molecular dynamics, and relaxations with a learned potential, and not DFT (116 atoms): 90 s on one shared H100.", "relaxations with a learned potential, and not DFT, 2 runs (116 to 117 atoms): 1 to 2 s each on one shared H100.", "rev-vdW-DF2 relaxation of a slab in our DFT code, 9 runs (116 to 117 atoms): 81 to 273 s each on 16 vCPUs (AMD EPYC, Intel Xeon).", "rev-vdW-DF2 single point on a slab in our DFT code, with a search for lower electronic states, 4 runs (116 to 117 atoms): 25 to 967 s each on 16 vCPUs (AMD EPYC).", "a search for a fragment's poses with the learned potential PET-MAD (97 atoms): 80 s on 16 vCPUs (AMD EPYC).", "a search for a fragment's poses among spectators with the learned potential PET-MAD (117 atoms): 584 s on 16 vCPUs (Intel Xeon).", "r²SCAN+rVV10 single point on a slab in our DFT code, with a search for lower electronic states, 2 runs (116 to 117 atoms): 340 to 342 s each on 16 vCPUs (Intel Xeon).", "optB88-vdW single point on a slab in our DFT code, with a search for lower electronic states, 2 runs (116 to 117 atoms): 88 to 99 s each on 16 vCPUs (AMD EPYC, Intel Xeon).", "RPBE single point on a slab in our DFT code, with a search for lower electronic states, 2 runs (116 to 117 atoms): 47 to 157 s each on 16 vCPUs (AMD EPYC, Intel Xeon).", "rev-vdW-DF2 force constants of an adsorbate by finite differences in our DFT code (117 atoms): 113 s on 16 vCPUs (AMD EPYC)."]}